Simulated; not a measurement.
{"formula": "CaFeB", "space_group": "P4/nmm", "property": "electric field gradients and quadrupole couplings", "method": {"name": "r²SCAN+rVV10", "program": "dft", "known_error": "In our tests on 74 crystals, none a known magnet or with a U, 83 quadrupole couplings lay typically 10% from the measured ones, but small ones can be far off, and in four salts with nearly degenerate d orbitals Fe's Mössbauer splittings were mostly 1.6 to 3 times too large."}, "notes": ["The gradients are for atoms at rest. Vzz is the tensor's principal value of largest size. A coupling is the size of eQVzz/h, for the isotope's tabulated quadrupole moment Q (Stone, IAEA, INDC(NDS)-0833, 2021).", "The gradients are those of the magnetic state, whose order, uneven filling of the orbitals or slight distortion can give a site a gradient or an asymmetry that the structure's symmetry forbids. Where it makes a site's atoms differ, the largest is given. An NQR line leaves out the hyperfine field of that order, which would split it.", "The remaining notes are on the crystal's structure and ground state.", "r²SCAN puts the magnetic metals Cr, Fe and Co too low in energy beside many of their compounds, so one that has been made can seem unstable, most of all where that element is among its competing phases.", "r²SCAN+rVV10 can give a metal moments that are too large, or that the real one lacks, and can choose the wrong order."], "caution": "Some of these results are doubtful; see the notes after them.", "values": {"sites": {"Ca": {"Vzz_1e21_V_per_m2": -2.97, "asymmetry": 0.0, "isotope": "43Ca", "quadrupole_coupling_size_MHz": 2.93, "highest_NQR_line_MHz": 0.627}, "Fe": {"Vzz_1e21_V_per_m2": 6.28, "asymmetry": 0.0}, "B": {"Vzz_1e21_V_per_m2": 1.27, "asymmetry": 0.0, "Vzz_axis": "along c", "isotope": "11B", "quadrupole_coupling_size_MHz": 1.25, "highest_NQR_line_MHz": 0.624}}}, "structure": {"origin_choice": 2, "cell": {"a": 3.609, "c": 8.094}, "sites": [["Ca", "2c", 0.25, 0.25, 0.2932], ["Fe", "2a", 0.75, 0.25, 0], ["B", "2c", 0.25, 0.25, 0.898]], "relaxed_in": "r²SCAN+rVV10", "starting_structure": "a calculated one, made by putting other elements into a structure from the Materials Project or the Crystallography Open Database and relaxing it with the learned potential PET-OMat"}, "ground_state": {"method": "r²SCAN+rVV10", "program": "dft", "energy_above_hull_meV_per_atom": 90, "magnetic_order": "ferromagnetic", "kind_of_order_is_decided_in_this_method": false}, "notes_on_the_results": {"notes": ["By Löwdin's projections, B's p orbital along the axis of Vzz holds 0.88 electrons, and the two across it 0.96 each on average. These counts move charge from anions to cations, so they compare only between sites with like neighbours, and to about 0.03 electron. In our tests an imbalance of under 0.2 electron followed the gradient poorly.", "At Ca and Fe, a coarser mesh of k-points may change the gradient by up to a quarter, or by 0.04 × 10²¹ V/m² where it is small.", "The remaining notes are on the crystal's structure and ground state.", "The magnetic order is undecided, since the lowest states are too close to rank with confidence."]}, "run_times": {"this_property": ["r²SCAN+rVV10 single point with electric field gradients, 2 runs (6 atoms, spin-polarised): 21 s (1,800 k-points) and 37 s (3,584 k-points) on 16 vCPUs (AMD EPYC).", "r²SCAN+rVV10 single point (6 atoms, 784 k-points, spin-polarised): 71 s on 4 vCPUs (Intel Xeon).", "Together these used 20 vCPU-minutes."]}}